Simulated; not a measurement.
{"material": "amorphous Zr₀.₉Al₀.₁O₁.₉₅ on Si", "family": "amorphous insulators on silicon, germanium and other cubic channels", "design": {"channel": "Si", "host": "Zr", "guest": "Al", "share": 0.1, "nitrogen": 0}, "what": "band alignment of amorphous Zr₀.₉Al₀.₁O₁.₉₅ and Si(001), as the mean of 10 stacks", "method": "A stack is periodic, with two abrupt interfaces on Si(001), and has no native oxide, interlayer, hydrogen or fixed charge. The insulator has just enough extra anions to take the electrons of the faces' cut bonds. The insulator was melted and quenched between the faces by the learned potential PET-MAD, with every mass set to 25 u, under restraints that keep the channel whole, its back bonds free of anions, the anions apart and the film unpolarised. Then r²SCAN relaxed it for up to about eight steps at one k-point, with the channel's inner planes held, and lined up the two sides by the potentials at their atoms. The insulator's edges are medians over 6 cells of the glass alone, which PET-MAD quenched and r²SCAN relaxed. They are from PBE0 with 1/ε∞ of exact exchange, in one snapshot of PET-MAD's zero-point and 300 K vibrations. The channel's edges are HSE06's at r²SCAN's lattice, with the valence edge raised as spin–orbit coupling raises r²SCAN's. The code is our DFT code, but for the channel's lattice and spin–orbit shift and the glass's ε∞, which are VASP's. The optical permittivity is from r²SCAN in VASP.", "check_against_measurements": {"summary": "This method failed its check, against internal photoemission from one group on 12 channels and photoemission from seven groups on silicon. Between channels, a change in the insulator's conduction edge over the channel's valence edge was 0.68 eV off (root mean square), where 0.5 was allowed and predicting no change gives 0.70. A change of insulator was 0.69 eV off for electrons, against 0.64, and 0.87 for holes, against 0.92. Without silica, both were about twice as far off as predicting no change. Against internal photoemission, the conduction edges of insulators other than silica lay 0.5 eV too low on silicon, on average, and 0.5 eV too high on germanium. Barriers for holes were 0.7 eV too high on average, and Al₂O₃'s and HfO₂'s on silicon 0.9 to 2.3 eV too high. Nine of the alloy channels weren't compared, SiGe among them. The channel's gap, which the barrier for electrons subtracts, is unchecked, as are the density, the permittivity and the bonds.", "properties": {}}, "caveats": ["The potential feels no long-range field, and it sets where the ions near the interface end up, and so the interface's dipole. Melting eight pairs again in r²SCAN moved their mean barriers by up to 0.7 eV, and the standard errors leave that out.", "A stack has a gap if r²SCAN gives it over 0.3 eV at its one k-point. The others are averaged in, and the mean is unsound if they are the majority.", "By our own rule, a cell is partly crystallised if its cations' strongest Bragg peak is over half a perfect crystal's. Glassy ones have 0.15 to 0.4 of it, and some lie between.", "The hybrid's gaps of these glasses can miss those of real films by about 2 eV either way. Silica's is 9.9 eV against a measured 8.9 (Afanas'ev and Stesmans, 2000)."], "why_null": "On silicon, melts by this potential put the conduction edges of Al₂O₃, AlN and ZrO₂ 0.9 to 1.7 eV below those from internal photoemission, so such melts' barriers are left null where the cations are mostly Al or mostly Zr.", "against_photoemission": "This very pair wasn't compared. In the check's ZrO₂ on Si, the insulator's conduction edge over the channel's valence edge is 0.57 eV below the median of 3 series of measurements (whose values span 1.0 eV), and the barrier for holes is 0.30 eV above the median of 3 series of measurements (whose values span 0.6 eV). This design may miss by another amount.", "percent_of_stacks_with_a_gap": 100.0, "channel_gap_ev": 1.117, "values": {"electron_barrier_ev": null, "hole_barrier_ev": null, "insulator_gap_ev": 5.645, "density_g_cm3": 5.057, "optical_permittivity": 4.309}, "standard_errors_of_sampling": {"electron_barrier_ev": null, "hole_barrier_ev": null, "insulator_gap_ev": 0.057, "density_g_cm3": 0.036, "optical_permittivity": 0.02}, "standard_deviation_between_stacks_ev": 0.227, "with_the_glass_edges_from": {"r2scan": {"electron_barrier_ev": null, "hole_barrier_ev": null}, "hse06": {"electron_barrier_ev": null, "hole_barrier_ev": null}, "dielectric_dependent_pbe0_at_rest": {"electron_barrier_ev": null, "hole_barrier_ev": null}}, "partly_crystallised_but_counted_with_the_rest": {"stacks": "0 of 10", "cells_of_the_glass": "0 of 6"}, "definitions": "The barrier for holes is the channel's valence edge less the insulator's, and that for electrons is the insulator's conduction edge less the channel's. By our own rule, the glass's valence edge passes over one filled level for every 20 anions, which in oxides usually puts it 0.2 to 0.7 eV under the highest, and with nitrogen can put it further. Its conduction edge passes over up to as many empty levels that are spread over fewer than ten atoms.", "run_times": ["r²SCAN and HSE06 on the channel's crystal in our DFT code (8 atoms): 26 s on 16 vCPUs (Intel Xeon).", "melt, quench and vibrations of the glass with PET-MAD, 6 runs (103 atoms): 2,084 to 2,220 s each on 4 vCPUs (AMD EPYC).", "r²SCAN relaxation of the glass in our DFT code, 6 runs (103 atoms): 127 to 911 s each on 16 vCPUs (AMD EPYC, Intel Xeon).", "levels of the glass in our DFT code, once with HSE06 and twice with dielectric-dependent PBE0, 6 runs (103 atoms): 203 to 425 s each on 16 vCPUs (AMD EPYC, Intel Xeon).", "melt and quench of the insulator on the channel with PET-MAD, 10 runs (216 atoms): 634 to 1,511 s each on 16 vCPUs (AMD EPYC, Intel Xeon).", "r²SCAN relaxation of the stack in our DFT code, 10 runs (216 atoms): 93 to 169 s each on 16 vCPUs (AMD EPYC, Intel Xeon)."]}